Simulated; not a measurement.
{"formula": "Ba2WO3F4", "space_group": "Cc", "property": "effective masses", "method": {"name": "r²SCAN without spin–orbit coupling or phonons, as the bare bands' conductivity masses, averaged over each edge's carriers at 300 K", "program": "The DFT code and BoltzTraP2 26.3.1", "known_error": "We have no test on bands as narrow as its holes', whose masses depend strongly on the functional, and whose real carriers often hop as small polarons, while in our tests the electrons' masses of 12 semiconductors were 8% off HSE06's."}, "notes": ["A carrier's mass is the harmonic mean over directions.", "The distance to the next band is the least at one k-point, among the states within 0.1 eV of the edge.", "Spin–orbit coupling on its heavy atoms can change the masses markedly.", "Values are capped at 50 mₑ. A heavier mass is only rough, and the interpolation's noise can make it far too light.", "Coordinates of k are in the reciprocal axes of the conventional cell.", "The remaining notes are on the crystal's structure and ground state.", "In a wide-gap oxide of Ti, V, Nb, Ta, Mo or W, the gap in r²SCAN is typically 0 to 15% below the measured edge of absorption, by our tests.", "With spin–orbit coupling a gap in r²SCAN is usually too narrow, so it needn't be nearer the real one than the gap without."], "values": {"electron_mass_mₑ": 2.1, "electron_masses_by_direction_mₑ": {"along c": 0.72, "along b": 38, "normal to the bc plane": 40}, "electron_density_of_states_mass_mₑ": 5.7, "effective_density_of_conduction_states_at_300_K_per_cm3": 3.4e+20, "conduction_bottom_at": "zone-boundary point k = (0, 1, 0)", "distance_to_the_next_conduction_band_eV": 0.1, "hole_mass_mₑ": 15, "hole_masses_by_direction_mₑ": {"along c": 6.4, "normal to the bc plane": 32, "along b": "over 50"}, "hole_density_of_states_mass_mₑ": 16, "effective_density_of_valence_states_at_300_K_per_cm3": 1.6e+21, "valence_top_at": "near k = (0.68, 0, 0.05)", "distance_to_the_next_valence_band_eV": 0.0}, "structure": {"cell": {"a": 11.481, "b": 9.438, "c": 7.186, "beta": 126.06}, "sites": [["Ba", "4a", 0, 0.1181, 0], ["Ba", "4a", 0.2076, 0.3246, 0.6716], ["W", "4a", 0.3827, 0.031, 0.5483], ["O", "4a", 0.0583, 0.4077, 0.1783], ["O", "4a", 0.2833, 0.1835, 0.3929], ["O", "4a", 0.3674, 0.0607, 0.7919], ["F", "4a", 0.0022, 0.1507, 0.3785], ["F", "4a", 0.1886, 0.0834, 0.893], ["F", "4a", 0.32, 0.4628, 0.0567], ["F", "4a", 0.4619, 0.1664, 0.1905]], "relaxed_in": "r²SCAN", "starting_structure": "a calculated one from the Materials Project"}, "ground_state": {"method": "r²SCAN", "program": "dft", "energy_above_hull_meV_per_atom": 0, "magnetic_order": "none"}, "notes_on_the_results": {"notes": ["The valence band comes within 0.02 eV of its top at the zone-boundary point k = (0, 1, 0) too.", "Holes, whose edge lies at a point near k = (0.68, 0, 0.05): 6.43 mₑ along c, 32.3 normal to the bc plane and 71 along b, with a harmonic mean of 15.0. Their band comes within 0.02 eV of that edge at the zone-boundary point k = (0, 1, 0), where the gap counts as direct. Their density-of-states mass, with all bands and valleys, is 15.8 mₑ. At the edge's own wavevector, the next band lies 0.20 eV lower. Among the states within 0.1 eV of the edge, that vertical distance falls to zero."]}, "run_times": {"this_property": ["r²SCAN single point with band energies, 5 runs (20 atoms, 32 k-points): from 11 s (bands at 55 k-points) to 34 s (bands at 281 k-points) on 16 vCPUs, summing to 2.4 min.", "r²SCAN single point with band energies (20 atoms, 32 k-points, bands at 1 k-point): 10 s on 4 vCPUs (AMD EPYC).", "BoltzTraP2, band interpolation and Boltzmann transport (20 atoms, 10 bands, 568 irreducible k-points): 7 s on 4 vCPUs (AMD EPYC).", "Together these used 39 vCPU-minutes."]}}